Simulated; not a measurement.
{"formula": "SrMnGa2Ge", "space_group": "P4/mmm", "property": "magnetic ordering temperature, exchange couplings and magnons", "method": {"name": "r²SCAN linear response, with a classical Monte Carlo", "program": "The DFT code and UppASD 6.0.2"}, "notes": ["The spins are turned slightly, with all the electrons free to relax, and the energy is mapped on E = −Σ J e·e over pairs of unit vectors, so a positive J favours parallel spins.", "The Curie–Weiss temperature is much rougher than an ordering temperature, and can have the wrong sign where couplings compete.", "A coupling's neighbours are the number of such pairs that an atom of its first site has, on average.", "The remaining notes are on the crystal's structure and ground state.", "r²SCAN can give a metal moments that are too large, or that the real one lacks, and can choose the wrong order."], "values": {"neel_temperature_K": 624, "mean_field_temperature_K": 1000, "curie_weiss_temperature_K": -801, "model_keeps_the_order": true, "magnon_bandwidth_meV": null, "mean_spins_with_what_they_induce_μB": {"Mn": 2.06}, "chief_couplings": [{"pair": "Mn–Mn", "distance_Å": 4.7, "neighbours": 2, "spins": "opposed", "J_meV": -56.1}, {"pair": "Mn–Mn", "distance_Å": 4.73, "neighbours": 4, "spins": "opposed", "J_meV": -38.5}, {"pair": "Mn–Mn", "distance_Å": 6.67, "neighbours": 8, "spins": "parallel", "J_meV": 2.9}, {"pair": "Mn–Mn", "distance_Å": 6.69, "neighbours": 4, "spins": "parallel", "J_meV": 4.8}, {"pair": "Mn–Mn", "distance_Å": 8.17, "neighbours": 8, "spins": "opposed", "J_meV": 2.0}, {"pair": "Mn–Mn", "distance_Å": 13.33, "neighbours": 8, "spins": "parallel", "J_meV": -2.4}]}, "structure": {"cell": {"a": 4.728, "c": 4.701}, "sites": [["Sr", "1a", 0, 0, 0], ["Mn", "1d", 0.5, 0.5, 0.5], ["Ga", "2e", 0, 0.5, 0.5], ["Ge", "1c", 0.5, 0.5, 0]], "relaxed_in": "r²SCAN", "starting_structure": "a calculated one from the Alexandria database"}, "ground_state": {"method": "r²SCAN", "program": "dft", "energy_above_hull_meV_per_atom": 197, "magnetic_order": "antiferromagnetic"}, "notes_on_the_results": {"notes": ["In this calculation it is a metal.", "All of one atom's couplings add up to: Mn +256 meV. In such a sum each counts as positive where it favours this order. The model fades them out between 12 and 24 Å, and each sum is of the faded ones, though the chief couplings are given whole. In the model, parallel spins lie 232 meV per spin above this order, with the structure held.", "Cooled in UppASD, the model ends in a spiral or canted state, 1.6 meV per spin below this order. That gain is only 1.2% of the cooled state's energy. In that state the Mn–Mn pairs at 4.70 Å that are opposed in this order have a mean cosine of −0.87, and the Mn–Mn pairs at 13.33 Å that are parallel in this order have a mean cosine of +0.50. That is so near to this order that it counts as the same.", "Since this order isn't stable in the model, it has no magnons.", "The response is on a k-mesh of 432 points, with a smearing of 0.1 eV.", "A metal's distant couplings converge slowly. In our test on 142 metals of up to 16 atoms, by the force theorem, a k-mesh 1.5 times as fine, with the couplings faded out by 36 Å, changed the mean-field temperature by a median 1%. It changed those stiffnesses and magnon speeds that we would give as values by a median 3%, and one in ten by over 14%, and it reversed the order's stability against small turns in 9 of the metals."]}, "run_times": {"this_property": ["r²SCAN single point (10 atoms, 75 k-points, spin-polarised, light settings): 6 s on 4 vCPUs (AMD EPYC).", "r²SCAN single point with exchange couplings (10 atoms, 432 k-points, spin-polarised): 14 min on 4 vCPUs (Intel Xeon).", "UppASD, classical Heisenberg Monte Carlo temperature scan with the model's ground state (2 spins and 522 couplings per cell, supercells of some thousands of spins): 5.6 min on 2 vCPUs (AMD EPYC).", "Together these used 66 vCPU-minutes."]}}